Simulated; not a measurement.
{"formula": "C22H14", "space_group": "P2_1", "property": "band gap", "method": {"name": "HSE06, without phonons or spin–orbit coupling, but for the values that name the coupling", "program": "dft", "known_error": ""}, "notes": ["Coordinates of k are in the reciprocal axes of the conventional cell."], "structure": {"cell": {"a": 8.33, "b": 5.948, "c": 13.329, "beta": 89.36}, "sites": [["C", "2a", -0.0002, 0.0104, 0.1569], ["C", "2a", 0.0381, 1.0091, 0.2573], ["C", "2a", 0.0534, 0.8377, 0.0931], ["C", "2a", 0.1269, 1, 0.4712], ["C", "2a", 0.1291, 0.8336, 0.2991], ["C", "2a", 0.1419, 0.6631, 0.1317], ["C", "2a", 0.1702, 0.9957, 0.5698], ["C", "2a", 0.1718, 0.8265, 0.4039], ["C", "2a", 0.1796, 0.656, 0.2345], ["C", "2a", 0.2604, 0.6423, 0.4414], ["C", "2a", 0.2614, 0.817, 0.6099], ["C", "2a", 0.2682, 0.4741, 0.275], ["C", "2a", 0.2682, 0.9846, 0.783], ["C", "2a", 0.3064, 0.467, 0.374], ["C", "2a", 0.3051, 0.6372, 0.5454], ["C", "2a", 0.3082, 0.8129, 0.7141], ["C", "2a", 0.3156, 0.9729, 0.8818], ["C", "2a", 0.3959, 0.4555, 0.585], ["C", "2a", 0.3982, 0.6267, 0.7498], ["C", "2a", 0.4047, 0.7885, 0.9163], ["C", "2a", 0.4408, 0.4507, 0.6827], ["C", "2a", 0.4451, 0.6184, 0.8509], ["H", "2a", -0.0033, 0.1464, 0.3039], ["H", "2a", 0.025, 0.8423, 0.014], ["H", "2a", 0.0728, 0.6465, 0.8721], ["H", "2a", 0.0577, 0.1419, 0.4449], ["H", "2a", 0.1334, 0.1338, 0.6176], ["H", "2a", 0.1845, 0.5275, 0.0838], ["H", "2a", 0.199, 0.129, 0.7595], ["H", "2a", 0.2818, 0.1067, 0.9332], ["H", "2a", 0.3059, 0.3397, 0.2252], ["H", "2a", 0.3739, 0.3242, 0.4008], ["H", "2a", 0.4307, 0.3171, 0.5371], ["H", "2a", 0.4403, 0.7789, 0.9942], ["H", "2a", 0.4847, 0.975, 0.1249], ["H", "2a", 0.4904, 0.8101, 0.2889]], "relaxed_in": "r²SCAN+rVV10", "starting_structure": "a measured one from the Crystallography Open Database"}, "values": {"band_gap_eV": 2.97, "gap_type": "direct", "valence_top_at": "zone-boundary point k = (0, 0, 0.5)", "conduction_bottom_at": "zone-boundary point k = (0, 0, 0.5)", "least_direct_gap_eV": 2.97, "band_gap_with_spin_orbit_eV": 2.97}, "measured": ["Measured: optical gap 3.2 eV (20 K, transmission EELS)."], "ground_state": {"method": "r²SCAN+rVV10", "program": "dft", "energy_above_hull_meV_per_atom": 135, "band_gap_eV": 2.41, "magnetic_order": "none"}, "notes_on_the_results": {"notes": ["Spin–orbit coupling doesn't change the gap in r²SCAN on this structure, and so is taken not to change HSE06's."]}, "run_times": {"this_property": ["HSE06 single point with band energies (72 atoms, 18 k-points, bands at 6 k-points): 48 s on 32 vCPUs (Intel Xeon).", "r²SCAN single point, 2 runs (72 atoms): 16 s (18 k-points) and 21 s (60 k-points) on 16 vCPUs.", "r²SCAN single point with band energies, 3 runs (72 atoms, 18 k-points): from 19 s (bands at 14 k-points) to 39 s (bands at 23 k-points) on 16 vCPUs, summing to 93 s.", "r²SCAN+SOC single point with band energies (72 atoms, 18 k-points, with a search for the band edges over many further k-points): 3.7 min on 16 vCPUs (Intel Xeon).", "Together these used 2.0 vCPU-hours.", "Of these, the runs added for a study of the band edges with spin–orbit coupling (methods run: r²SCAN, r²SCAN+SOC) used 94 vCPU-minutes.", "A calculation may also rest on runs that weren't added for it."]}}